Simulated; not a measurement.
{"formula": "CaMgBr4", "space_group": "C2/m", "property": "band gap", "method": {"name": "HSE06, without phonons or spin–orbit coupling, but for the values that name the coupling", "program": "dft"}, "notes": ["The change that spin–orbit coupling makes to the gap is from HSE06 made self-consistent with it."], "structure": {"cell": {"a": 14.31, "b": 4.009, "c": 7.01, "beta": 118.88}, "sites": [["Ca", "2a", 0, 0, 0], ["Mg", "2d", 0, 0.5, 0.5], ["Br", "4i", 0.1209, 0, 0.769], ["Br", "4i", 0.3767, 0, 0.6895]], "relaxed_in": "r²SCAN+rVV10", "starting_structure": "a calculated one from the Alexandria database"}, "values": {"band_gap_eV": 5.3, "gap_type": "direct", "valence_top_at": "Γ", "conduction_bottom_at": "Γ", "least_direct_gap_eV": 5.3, "band_gap_with_spin_orbit_eV": 5.17, "least_direct_gap_with_spin_orbit_eV": 5.17}, "ground_state": {"method": "r²SCAN+rVV10", "program": "dft", "energy_above_hull_meV_per_atom": 19, "band_gap_eV": 4.76, "magnetic_order": "none"}, "notes_on_the_results": {"on_the_method": {"known_error": "In our tests on ten ionic halides to which it gave 4 to 6 eV, HSE06 was 1.1 to 2.6 eV narrower than the measured band gap."}}, "run_times": {"this_property": ["HSE06 single point with band energies (6 atoms, 36 k-points, bands at 4 k-points): 9 s on 16 vCPUs (Intel Xeon).", "r²SCAN+SOC single point with band energies (6 atoms, 45 k-points, with a search for the band edges over many further k-points): 9 s on 16 vCPUs (Intel Xeon).", "HSE06+SOC single point (6 atoms, 36 k-points): 31 s on 16 vCPUs (Intel Xeon).", "r²SCAN single point, 2 runs (6 atoms): 11 s (48 k-points) and 22 s (243 k-points) on 4 vCPUs (Intel Xeon).", "r²SCAN single point with band energies, 2 runs (6 atoms, 48 k-points): 6 s (bands at 5 k-points) and 27 s (bands at 104 k-points) on 4 vCPUs (Intel Xeon).", "Together these used 17 vCPU-minutes."]}}